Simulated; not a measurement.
{"formula": "Ni12PtGa3", "space_group": "P4/mmm", "property": "electric field gradients and quadrupole couplings", "method": {"name": "r²SCAN", "program": "our DFT code", "known_error": "These runs use our DFT code's usual PAW data, as the ground state did."}, "notes": ["The gradients are for atoms at rest. Vzz is the tensor's principal value of largest size. A coupling is the size of eQVzz/h, for the isotope's tabulated quadrupole moment Q (Stone, IAEA, INDC(NDS)-0833, 2021). A site's number counts its element's sites in the structure's order.", "Spin–orbit coupling is left out, which can move the gradients at and beside Pt. In our tests it moved some heavy elements' by next to nothing, and Bi's in Bi₂Se₃ by over half.", "We haven't compared a gradient at Pt with measurement, so the known error doesn't cover it.", "The gradients are those of the magnetic state, whose order, uneven filling of the orbitals or slight distortion can give a site a gradient or an asymmetry that the structure's symmetry forbids. Where it makes a site's atoms differ, the largest is given. An NQR line leaves out the hyperfine field of that order, which would split it.", "The remaining notes are on the crystal's structure and ground state.", "r²SCAN can give a metal moments that are too large, or that the real one lacks, and can choose the wrong order."], "caution": "Some of these results are doubtful; see the notes after them.", "structure": {"cell": {"a": 3.569, "c": 14.187}, "sites": [["Ni", "1a", 0, 0, 0], ["Ni", "1b", 0, 0, 0.5], ["Ni", "2g", 0, 0, 0.2525], ["Ni", "4i", 0, 0.5, 0.1288], ["Ni", "4i", 0, 0.5, 0.3763], ["Pt", "1c", 0.5, 0.5, 0], ["Ga", "1d", 0.5, 0.5, 0.5], ["Ga", "2h", 0.5, 0.5, 0.2539]], "relaxed_in": "r²SCAN", "starting_structure": "a calculated one from the Alexandria database"}, "values": {"sites": {"Ni1": {"Vzz_1e21_V_per_m2": 1.05, "asymmetry": 0.0, "isotope": "61Ni", "quadrupole_coupling_size_MHz": 4.12, "highest_NQR_line_MHz": 2.06}, "Ni2": {"Vzz_1e21_V_per_m2": -1.57, "asymmetry": 0.0, "isotope": "61Ni", "quadrupole_coupling_size_MHz": 6.17, "highest_NQR_line_MHz": 3.08}, "Ni3": {"Vzz_1e21_V_per_m2": -1.29, "asymmetry": 0.0, "isotope": "61Ni", "quadrupole_coupling_size_MHz": 5.06, "highest_NQR_line_MHz": 2.53}, "Ni4": {"Vzz_1e21_V_per_m2": 0.6, "asymmetry": 0.09, "isotope": "61Ni", "quadrupole_coupling_size_MHz": 2.34, "highest_NQR_line_MHz": 1.17}, "Ni5": {"Vzz_1e21_V_per_m2": -1.84, "asymmetry": 0.01, "isotope": "61Ni", "quadrupole_coupling_size_MHz": 7.2, "highest_NQR_line_MHz": 3.6}, "Pt": {"Vzz_1e21_V_per_m2": 2.79, "asymmetry": 0.0, "Vzz_axis": "along c"}, "Ga1": {"Vzz_1e21_V_per_m2": 0.08, "asymmetry": 0.0, "isotope": "69Ga", "quadrupole_coupling_size_MHz": 0.318, "highest_NQR_line_MHz": 0.159}, "Ga2": {"Vzz_1e21_V_per_m2": null}}}, "ground_state": {"method": "r²SCAN", "program": "our DFT code", "energy_above_hull_meV_per_atom": 21, "magnetic_order": "ferromagnetic"}, "notes_on_the_results": {"notes": ["In 10²¹ V/m², Vzz comes out as −0.15 (asymmetry 0.00) at Ga2. That isn't given as a value, since it changes much with the k-points.", "At Pt, a coarser mesh of k-points changes the gradient by 10%.", "By Löwdin's projections in our DFT code, Pt's d orbitals hold 9.02 electrons, and dxy + dx²−y² − (dxz + dyz)/2 − dz² is +0.03, with z along the axis of Vzz. These counts move charge from anions to cations, so they compare only between sites with like neighbours, and to about 0.03 electron. A positive imbalance makes Vzz more positive, but uneven p orbitals, which aren't counted, often outweigh it.", "The gradient at Pt is what is left of large parts that cancel.", "The gradient at Ni1, Ni2, Ni3, Ni4 and Ni5 is less sure than the known error says. In our repeats of gradients over 0.3 × 10²¹ V/m² that passed our other checks, our DFT code's and VASP's sizes differed by over a quarter at 17 of 48 sites of Ni, against 4% of the sites of most other elements.", "At Ni1, Ni2, Ni3, Ni4, Ni5 and Ga1, a coarser mesh of k-points may change the gradient by up to a quarter, or by 0.04 × 10²¹ V/m² where it is small."]}, "run_times": {"this_property": ["Our DFT code, r²SCAN single point with electric field gradients (16 atoms, 972 k-points, spin-polarised): 2.4 min on 16 vCPUs (Intel Xeon).", "Our DFT code, r²SCAN single point with electric field gradients on a coarser k-mesh as a check (16 atoms, 484 k-points, spin-polarised): 2.5 min on 4 vCPUs (Intel Xeon).", "Our DFT code, r²SCAN single point (16 atoms, 1,352 k-points, spin-polarised): 1.7 min on 16 vCPUs (AMD EPYC).", "Together these used 74 vCPU-minutes."]}}